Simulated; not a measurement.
{"formula": "V2O5", "space_group": "P2_1/m", "property": "point defect", "of": {"defect": "Ti on V's site", "site": ["V", "2e", 0.1953, 0.25, 0.4002]}, "method": {"name": "r²SCAN+rVV10 supercell at one k-point, searched from several starting structures in PBEsol, relaxed in VASP, given its energies by single points in our DFT code, corrected for its size, and set against HSE06's band edges", "program": "VASP 6.6.1 for the supercells' structures, with our DFT code for their energies, our DFT code for the band edges and the permittivity, and pydefect 0.10.1 for the correction", "known_error": "Twenty-four acceptors' levels were 0.26 eV from measured ones on average, and mostly too deep; formation energies were 0.5 eV off for Schottky and Frenkel pairs, nearly all in halides, and a like calculation of neutral oxygen vacancies was 0.8 eV off. All those tests but the oxygen vacancies' had VASP's energies for the supercells, and not our DFT code's. The cells weren't relaxed again in our DFT code, which would usually change the energies only slightly."}, "notes": ["Charges from +3 to −1 were calculated, in a supercell of 84 atoms whose images lie 10.0 Å apart. There, at one mean-value k-point, away from Γ, VASP relaxed 16 defect structures with PBEsol, and then, with r²SCAN+rVV10, the best at each charge that the defect held. A relaxation stops, often at its first step in the second functional, once it is predicted to gain under 4 meV more in the first or 8 meV in the second, and that gain is counted. One that runs out of steps may have up to 50 meV left. The size correction (after Kumagai and Oba) uses a static permittivity of 6 to 48 by axis. Of two sites it is on the one that is lowest at a charge of −1, by 0.67 eV in PBEsol. Its other charges were started only there, and on another site its levels may differ.", "Where Ti has a partly filled d or f shell, its levels are less sure, since r²SCAN misplaces such a shell.", "Its structure at a charge of +1 isn't described here, and may differ by bonds that are broken or made. Only the nearest neighbours are listed, so longer bonds may be left out. In such a compound of V, HSE06's gap may be too wide as well as too narrow, and the levels' depths err with it. The edges' error also passes into the formation energies of charged states, and of those with a shallow or localised carrier.", "The remaining notes are on the crystal's structure and ground state.", "The measured crystal that matches it was made under high pressure, and may be only metastable at normal pressure.", "A real form can lie above another if it is made at high pressure or temperature. DFT can also misrank two forms, as r²SCAN puts rutile above anatase, and hcp Co above bcc.", "The gap in r²SCAN+rVV10 is typically 20 to 30% too narrow, by our tests."], "caution": "Some of these results are doubtful; see the notes after them.", "values": {"host_band_gap_eV": 2.89, "stable_charges": null, "transition_levels": [{"charges": "+2/+1", "above_valence_band_eV": null, "below_conduction_band_eV": null}, {"charges": "+1/-1", "above_valence_band_eV": null, "below_conduction_band_eV": null}], "formation_energy_with_fermi_level_at_valence_band_top_eV": {"+2": -0.29, "+1": null, "-1": 2.95}, "formation_energy_with_fermi_level_in_mid_gap_eV": 1.51, "growth_for_these_energies": {"chemical_potentials_from_elements_at_0_K_eV": {"Ti": -8.07, "V": -6.13}, "in_equilibrium_with": ["solid V₃O₇ from the Materials Project", "solid TiO₂ from the Materials Project"]}, "unpaired_electrons": {"+2": 1, "+1": 0, "-1": 0}}, "structure": {"cell": {"a": 6.261, "b": 3.537, "c": 7.043, "beta": 90.46}, "sites": [["V", "2e", 0.1953, 0.25, 0.4002], ["V", "2e", 0.742, 0.25, 0.2181], ["O", "2e", 0.0369, 0.25, 0.1983], ["O", "2e", 0.261, 0.25, 0.6958], ["O", "2e", 0.4397, 0.25, 0.3242], ["O", "2e", 0.6765, 0.25, 0.0038], ["O", "2e", 0.8542, 0.25, 0.5325]], "relaxed_in": "r²SCAN+rVV10", "starting_structure": "a measured one from the Crystallography Open Database"}, "ground_state": {"method": "r²SCAN+rVV10", "program": "our DFT code", "energy_above_hull_meV_per_atom": 16, "magnetic_order": "none"}, "notes_on_the_results": {"notes": ["Aligned by the mean electrostatic potential, HSE06's valence-band top lies 0.61 eV below r²SCAN+rVV10's, and its conduction-band bottom 0.52 eV above r²SCAN+rVV10's, whose gap is 1.76 eV with the supercell's settings. Unless it is said below, a deep level stays put while those edges move, so its depth changes by that edge's shift.", "The formation energies and levels are from single points in our DFT code with r²SCAN+rVV10, at the same k-point, on the structures that VASP relaxed: the perfect cell's and the defect's at charges of +3, +2, +1, 0 and −1, and also as the trapped hole distorts it. The elements' energies are our DFT code's too, as the chemical potentials are. The structures, the spins and the orbitals that decide which states count are VASP's. So are r²SCAN's own gap and band edges above.", "At a charge of −1, it has 4 O at 1.74 to 1.91 Å, where V had 4 O at 1.62 to 1.86 Å. At a charge of +2, with one unpaired electron and 83% of the atoms' spin on two O, it has 6 O at 1.84 to 2.00 Å, where V had 4 O at 1.62 to 1.86 Å, and lies 0.5 Å off the site, and one O atom has moved 1.5 Å off its site.", "By these energies the crystal can't form from O₂ at 1000 K and 1 bar (−1.10 eV for O), so the growth that needs the least of that gas is taken, whether or not it is the best.", "These further numbers aren't settled. A state at a charge of +3 isn't counted, since this method can't put a further, loosely held hole on the same footing as the trapped first one. If it is counted, then by r²SCAN+rVV10's own states, at +3, +2, +1, 0 and −1, without the trapped one, (+3/+2) lies 0.31 eV above the valence-band top. The distortion that traps the hole costs 0.77 eV, so that its light would peak at 1.58 eV.", "The closed shell at a charge of +1 came out unstable beside a stable open one, from whose structure it wasn't started. So a lower form or spin of it may have been missed, and its energy and levels aren't settled.", "These numbers aren't settled, and are only for information. The charges that came out stable are +2 and −1. With the Fermi level at the valence-band top, the formation energy came out at 1.59 eV at a charge of +1. Counted from the valence-band top, the runs put the level (+2/−1) at 1.08 eV.", "With the Fermi level at the valence-band top, the formation energy is 2.41 eV at a charge of 0. By these runs that charge is never stable.", "With the Fermi level less than 0.14 eV above the valence-band top its energy is below zero, so it would form until it had pushed the Fermi level back.", "The remaining notes are on the crystal's structure and ground state.", "The crystal lies 16 meV per atom above another structure of this formula, one from our own calculations in space group P4/n."]}, "run_times": {"this_property": ["Our DFT code, r²SCAN single point, 2 runs (14 atoms): 8 s (60 k-points) and 17 s (252 k-points) on 4 vCPUs.", "Our DFT code, r²SCAN single point with band energies (14 atoms, 60 k-points, bands at 137 k-points): 7 s on 16 vCPUs (AMD EPYC).", "Our DFT code, r²SCAN single point with band energies, 4 runs (14 atoms): from 6 s (60 k-points, bands at 10 k-points) to 11 s (108 k-points, bands at 4 k-points) on 4 vCPUs, summing to 37 s.", "Our DFT code, HSE06 single point with band energies (14 atoms, 72 k-points, bands at 6 k-points): 93 s on 16 vCPUs (AMD EPYC).", "Our DFT code, r²SCAN DFPT Γ-point phonons, permittivity and Born charges with their ground state (14 atoms, 96 k-points, further k-points of its own for the field's response): 23 s on 16 vCPUs (AMD EPYC).", "pydefect, finite-size charge corrections, 27 runs: 2 to 5 s each on 4 vCPUs (AMD EPYC), summing to 77 s.", "Our DFT code, r²SCAN+rVV10 single point, 7 runs (84 atoms, 1 k-point): from 20 s (charged cell) to 45 s (spin-polarised) on 4 vCPUs (Intel Xeon), summing to 3.7 min.", "Our DFT code, r²SCAN+rVV10 single point with band energies, 2 runs (14 atoms, 108 k-points): 12 s (bands at 16 k-points) and 14 s (bands at 4 k-points) on 4 vCPUs (Intel Xeon).", "Its runs, timed or not, include those on the perfect crystal, and any on an element, but not those behind its hull of competing phases."]}}